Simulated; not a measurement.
{"series": "A molecule breaks one of a surface atom's bonds (the etchant: H₂O; the proton's relay: none; the surface: β-Si₃N₄(0001) with 6.0 NH₂ and 6.0 NH per nm²; the site: 1; the bond: to *N (a back bond); the atom's end groups: F₂; the atom's bonds to the solid: 2; the earlier steps: 1 × HF)", "what_changes": "the reacting element", "about": "These values are gathered from the members' own records, and the series may have further members that aren't given here. A pair of members is compared in the methods that have both. The methods disagree on it if two put it in opposite orders, each by more than any stated margin, and it's otherwise too close to tell if one is within that margin. Signs are counted likewise. A percentage is null where the mean size is within the margin. Agreement between methods doesn't show that they're right.", "quantities": [{"quantity": "the barrier from the lowest earlier minimum on the surface to the saddle, in eV", "methods_and_checks": ["Plane-wave PAW DFT on slabs in VASP 6.6.1, with no zero-point terms. A learned potential proposed the structures, r²SCAN+rVV10 converged them, and any other method is a single point on those. Where 17 saddles from the same search were set against experiments, mostly for small molecules on silicon and metals, r²SCAN+rVV10's energy from the gas was off by 0.38 eV on average (70% of their mean size), and too low in 16. Against seven measured activation energies of eliminations from silanes, halodisilanes and germanes in the gas, r²SCAN+rVV10 with zero-point terms was off by 0.18 eV on average (8%), and missed our mark on the changes between like reactions (0.28 eV off, or about 100% of their mean size). On those molecules ωB97M-V (7%) and CCSD(T) (5%) met our marks. The highest step of one atom's removal didn't predict the measured activation energies of eight whole etches of Si and SiO₂, and missed our mark. Three of those, all by halogens or their atoms, had a stage for which no path to a stable product was found, and the other five were off by 0.8 eV on average (about 80%). These checks, and any counts of repeated searches, are from calculations in our DFT code, another code. The quickest 26 of 28 steps that were searched afresh in both codes had the same sort of outcome, though in one a search found only a part of the path. Their r²SCAN+rVV10 barriers and other energies differed by a mean 0.018 eV (under 2%), and by at most 0.05 eV but for two reaction energies (0.13 and 0.28 eV), whose searches probably found different products. The other 2 weren't compared. RPBE has no dispersion term, so can put a state that dispersion binds, as it does a large adsorbed molecule, far too high. The methods' agreement is therefore also counted without it."], "members": [{"member": "Ge", "note": "Its own record lists a doubt.", "r²SCAN+rVV10": 1.16, "HSE06-D3(BJ)": 1.32, "rev-vdW-DF2": 1.16, "RPBE": 1.62}, {"member": "Hf", "note": "Its own record lists a doubt.", "r²SCAN+rVV10": 1.25, "HSE06-D3(BJ)": 1.32, "rev-vdW-DF2": 1.28, "RPBE": 1.77}, {"member": "Sn", "note": "Its own record lists a doubt.", "r²SCAN+rVV10": 1.18, "HSE06-D3(BJ)": 1.29, "rev-vdW-DF2": 1.2, "RPBE": 1.66}, {"member": "Ti", "note": "Its own record lists a doubt.", "r²SCAN+rVV10": 0.49, "HSE06-D3(BJ)": 0.65, "rev-vdW-DF2": 0.55, "RPBE": 0.94}, {"member": "Zr", "note": "Its own record lists a doubt.", "r²SCAN+rVV10": 1.32, "HSE06-D3(BJ)": 1.38, "rev-vdW-DF2": 1.33, "RPBE": 1.81}], "agreement": {"margin": 0.03, "all methods but RPBE": {"on_each_member's_sign": {"agree": 5, "disagree": 0}, "on_each_pair's_order": {"agree": 7, "disagree": 0, "too_close_to_tell": 3}}, "all methods": {"on_each_member's_sign": {"agree": 5, "disagree": 0}, "on_each_pair's_order": {"agree": 7, "disagree": 0, "too_close_to_tell": 3}}, "HSE06-D3(BJ) against r²SCAN+rVV10": {"on_each_member's_sign": {"agree": 5, "disagree": 0}, "on_each_pair's_order": {"agree": 7, "disagree": 0, "too_close_to_tell": 3}, "mean_difference": 0.112, "mean_absolute_difference_as_percent_of_the_mean_size": 10.4, "mean_absolute_difference_in_changes_between_members_as_percent_of_their_mean_size": 16.6}, "rev-vdW-DF2 against r²SCAN+rVV10": {"on_each_member's_sign": {"agree": 5, "disagree": 0}, "on_each_pair's_order": {"agree": 9, "disagree": 0, "too_close_to_tell": 1}, "mean_difference": 0.024, "mean_absolute_difference_as_percent_of_the_mean_size": 2.2, "mean_absolute_difference_in_changes_between_members_as_percent_of_their_mean_size": 8.0}, "RPBE against r²SCAN+rVV10": {"on_each_member's_sign": {"agree": 5, "disagree": 0}, "on_each_pair's_order": {"agree": 9, "disagree": 0, "too_close_to_tell": 1}, "mean_difference": 0.48, "mean_absolute_difference_as_percent_of_the_mean_size": 44.4, "mean_absolute_difference_in_changes_between_members_as_percent_of_their_mean_size": 9.7}}}, {"quantity": "the largest rise on the whole way from the reactants to the products, any desorption included, in eV", "methods_and_checks": ["Plane-wave PAW DFT on slabs in VASP 6.6.1, with no zero-point terms. A learned potential proposed the structures, r²SCAN+rVV10 converged them, and any other method is a single point on those. Where 17 saddles from the same search were set against experiments, mostly for small molecules on silicon and metals, r²SCAN+rVV10's energy from the gas was off by 0.38 eV on average (70% of their mean size), and too low in 16. Against seven measured activation energies of eliminations from silanes, halodisilanes and germanes in the gas, r²SCAN+rVV10 with zero-point terms was off by 0.18 eV on average (8%), and missed our mark on the changes between like reactions (0.28 eV off, or about 100% of their mean size). On those molecules ωB97M-V (7%) and CCSD(T) (5%) met our marks. The highest step of one atom's removal didn't predict the measured activation energies of eight whole etches of Si and SiO₂, and missed our mark. Three of those, all by halogens or their atoms, had a stage for which no path to a stable product was found, and the other five were off by 0.8 eV on average (about 80%). These checks, and any counts of repeated searches, are from calculations in our DFT code, another code. The quickest 26 of 28 steps that were searched afresh in both codes had the same sort of outcome, though in one a search found only a part of the path. Their r²SCAN+rVV10 barriers and other energies differed by a mean 0.018 eV (under 2%), and by at most 0.05 eV but for two reaction energies (0.13 and 0.28 eV), whose searches probably found different products. The other 2 weren't compared. RPBE has no dispersion term, so can put a state that dispersion binds, as it does a large adsorbed molecule, far too high. The methods' agreement is therefore also counted without it."], "members": [{"member": "Ge", "note": "Its own record lists a doubt.", "r²SCAN+rVV10": 1.16, "HSE06-D3(BJ)": 1.32, "rev-vdW-DF2": 1.16, "RPBE": 1.62}, {"member": "Hf", "note": "Its own record lists a doubt.", "r²SCAN+rVV10": 1.25, "HSE06-D3(BJ)": 1.32, "rev-vdW-DF2": 1.28, "RPBE": 1.77}, {"member": "Sn", "note": "Its own record lists a doubt.", "r²SCAN+rVV10": 1.18, "HSE06-D3(BJ)": 1.29, "rev-vdW-DF2": 1.2, "RPBE": 1.66}, {"member": "Ti", "note": "Its own record lists a doubt.", "r²SCAN+rVV10": 0.49, "HSE06-D3(BJ)": 0.65, "rev-vdW-DF2": 0.55, "RPBE": 0.94}, {"member": "Zr", "note": "Its own record lists a doubt.", "r²SCAN+rVV10": 1.32, "HSE06-D3(BJ)": 1.38, "rev-vdW-DF2": 1.33, "RPBE": 1.81}], "agreement": {"margin": 0.03, "all methods but RPBE": {"on_each_member's_sign": {"agree": 5, "disagree": 0}, "on_each_pair's_order": {"agree": 7, "disagree": 0, "too_close_to_tell": 3}}, "all methods": {"on_each_member's_sign": {"agree": 5, "disagree": 0}, "on_each_pair's_order": {"agree": 7, "disagree": 0, "too_close_to_tell": 3}}, "HSE06-D3(BJ) against r²SCAN+rVV10": {"on_each_member's_sign": {"agree": 5, "disagree": 0}, "on_each_pair's_order": {"agree": 7, "disagree": 0, "too_close_to_tell": 3}, "mean_difference": 0.112, "mean_absolute_difference_as_percent_of_the_mean_size": 10.4, "mean_absolute_difference_in_changes_between_members_as_percent_of_their_mean_size": 16.6}, "rev-vdW-DF2 against r²SCAN+rVV10": {"on_each_member's_sign": {"agree": 5, "disagree": 0}, "on_each_pair's_order": {"agree": 9, "disagree": 0, "too_close_to_tell": 1}, "mean_difference": 0.024, "mean_absolute_difference_as_percent_of_the_mean_size": 2.2, "mean_absolute_difference_in_changes_between_members_as_percent_of_their_mean_size": 8.0}, "RPBE against r²SCAN+rVV10": {"on_each_member's_sign": {"agree": 5, "disagree": 0}, "on_each_pair's_order": {"agree": 9, "disagree": 0, "too_close_to_tell": 1}, "mean_difference": 0.48, "mean_absolute_difference_as_percent_of_the_mean_size": 44.4, "mean_absolute_difference_in_changes_between_members_as_percent_of_their_mean_size": 9.7}}}, {"quantity": "the saddle's energy from the gas, in eV", "methods_and_checks": ["Plane-wave PAW DFT on slabs in VASP 6.6.1, with no zero-point terms. A learned potential proposed the structures, r²SCAN+rVV10 converged them, and any other method is a single point on those. Where 17 saddles from the same search were set against experiments, mostly for small molecules on silicon and metals, r²SCAN+rVV10's energy from the gas was off by 0.38 eV on average (70% of their mean size), and too low in 16. Against seven measured activation energies of eliminations from silanes, halodisilanes and germanes in the gas, r²SCAN+rVV10 with zero-point terms was off by 0.18 eV on average (8%), and missed our mark on the changes between like reactions (0.28 eV off, or about 100% of their mean size). On those molecules ωB97M-V (7%) and CCSD(T) (5%) met our marks. The highest step of one atom's removal didn't predict the measured activation energies of eight whole etches of Si and SiO₂, and missed our mark. Three of those, all by halogens or their atoms, had a stage for which no path to a stable product was found, and the other five were off by 0.8 eV on average (about 80%). These checks, and any counts of repeated searches, are from calculations in our DFT code, another code. The quickest 26 of 28 steps that were searched afresh in both codes had the same sort of outcome, though in one a search found only a part of the path. Their r²SCAN+rVV10 barriers and other energies differed by a mean 0.018 eV (under 2%), and by at most 0.05 eV but for two reaction energies (0.13 and 0.28 eV), whose searches probably found different products. The other 2 weren't compared. RPBE has no dispersion term, so can put a state that dispersion binds, as it does a large adsorbed molecule, far too high. The methods' agreement is therefore also counted without it."], "members": [{"member": "Ge", "note": "Its own record lists a doubt.", "r²SCAN+rVV10": 0.49, "HSE06-D3(BJ)": 0.7, "rev-vdW-DF2": 0.56, "RPBE": 1.37}, {"member": "Hf", "note": "Its own record lists a doubt.", "r²SCAN+rVV10": 0.57, "HSE06-D3(BJ)": 0.72, "rev-vdW-DF2": 0.71, "RPBE": 1.56}, {"member": "Sn", "note": "Its own record lists a doubt.", "r²SCAN+rVV10": 0.51, "HSE06-D3(BJ)": 0.69, "rev-vdW-DF2": 0.62, "RPBE": 1.44}, {"member": "Ti", "note": "Its own record lists a doubt.", "r²SCAN+rVV10": -0.05, "HSE06-D3(BJ)": 0.16, "rev-vdW-DF2": 0.05, "RPBE": 0.7}, {"member": "Zr", "note": "Its own record lists a doubt.", "r²SCAN+rVV10": 0.64, "HSE06-D3(BJ)": 0.77, "rev-vdW-DF2": 0.74, "RPBE": 1.59}], "agreement": {"margin": 0.03, "all methods but RPBE": {"on_each_member's_sign": {"agree": 4, "disagree": 1}, "on_each_pair's_order": {"agree": 6, "disagree": 0, "too_close_to_tell": 4}}, "all methods": {"on_each_member's_sign": {"agree": 4, "disagree": 1}, "on_each_pair's_order": {"agree": 6, "disagree": 0, "too_close_to_tell": 4}}, "HSE06-D3(BJ) against r²SCAN+rVV10": {"on_each_member's_sign": {"agree": 4, "disagree": 1}, "on_each_pair's_order": {"agree": 7, "disagree": 0, "too_close_to_tell": 3}, "mean_difference": 0.176, "mean_absolute_difference_as_percent_of_the_mean_size": 38.9, "mean_absolute_difference_in_changes_between_members_as_percent_of_their_mean_size": 15.1}, "rev-vdW-DF2 against r²SCAN+rVV10": {"on_each_member's_sign": {"agree": 4, "disagree": 1}, "on_each_pair's_order": {"agree": 8, "disagree": 0, "too_close_to_tell": 2}, "mean_difference": 0.104, "mean_absolute_difference_as_percent_of_the_mean_size": 23.0, "mean_absolute_difference_in_changes_between_members_as_percent_of_their_mean_size": 10.3}, "RPBE against r²SCAN+rVV10": {"on_each_member's_sign": {"agree": 4, "disagree": 1}, "on_each_pair's_order": {"agree": 8, "disagree": 0, "too_close_to_tell": 2}, "mean_difference": 0.9, "mean_absolute_difference_as_percent_of_the_mean_size": 199.1, "mean_absolute_difference_in_changes_between_members_as_percent_of_their_mean_size": 37.7}}}, {"quantity": "the adsorption energy, in eV", "methods_and_checks": ["Plane-wave PAW DFT on slabs in VASP 6.6.1, with no zero-point terms. A learned potential proposed the structures, r²SCAN+rVV10 converged them, and any other method is a single point on those. Where 17 saddles from the same search were set against experiments, mostly for small molecules on silicon and metals, r²SCAN+rVV10's energy from the gas was off by 0.38 eV on average (70% of their mean size), and too low in 16. Against seven measured activation energies of eliminations from silanes, halodisilanes and germanes in the gas, r²SCAN+rVV10 with zero-point terms was off by 0.18 eV on average (8%), and missed our mark on the changes between like reactions (0.28 eV off, or about 100% of their mean size). On those molecules ωB97M-V (7%) and CCSD(T) (5%) met our marks. The highest step of one atom's removal didn't predict the measured activation energies of eight whole etches of Si and SiO₂, and missed our mark. Three of those, all by halogens or their atoms, had a stage for which no path to a stable product was found, and the other five were off by 0.8 eV on average (about 80%). These checks, and any counts of repeated searches, are from calculations in our DFT code, another code. The quickest 26 of 28 steps that were searched afresh in both codes had the same sort of outcome, though in one a search found only a part of the path. Their r²SCAN+rVV10 barriers and other energies differed by a mean 0.018 eV (under 2%), and by at most 0.05 eV but for two reaction energies (0.13 and 0.28 eV), whose searches probably found different products. The other 2 weren't compared. RPBE has no dispersion term, so can put a state that dispersion binds, as it does a large adsorbed molecule, far too high. The methods' agreement is therefore also counted without it."], "members": [{"member": "Ge", "note": "Its own record lists a doubt.", "r²SCAN+rVV10": -0.67, "HSE06-D3(BJ)": -0.62, "rev-vdW-DF2": -0.6, "RPBE": -0.25}, {"member": "Hf", "note": "Its own record lists a doubt.", "r²SCAN+rVV10": -0.68, "HSE06-D3(BJ)": -0.6, "rev-vdW-DF2": -0.58, "RPBE": -0.21}, {"member": "Sn", "note": "Its own record lists a doubt.", "r²SCAN+rVV10": -0.68, "HSE06-D3(BJ)": -0.6, "rev-vdW-DF2": -0.58, "RPBE": -0.22}, {"member": "Ti", "note": "Its own record lists a doubt.", "r²SCAN+rVV10": -0.54, "HSE06-D3(BJ)": -0.49, "rev-vdW-DF2": -0.5, "RPBE": -0.24}, {"member": "Zr", "note": "Its own record lists a doubt.", "r²SCAN+rVV10": -0.68, "HSE06-D3(BJ)": -0.61, "rev-vdW-DF2": -0.58, "RPBE": -0.22}], "agreement": {"margin": 0.03, "all methods but RPBE": {"on_each_member's_sign": {"agree": 5, "disagree": 0}, "on_each_pair's_order": {"agree": 4, "disagree": 0, "too_close_to_tell": 6}}, "all methods": {"on_each_member's_sign": {"agree": 5, "disagree": 0}, "on_each_pair's_order": {"agree": 0, "disagree": 0, "too_close_to_tell": 10}}, "HSE06-D3(BJ) against r²SCAN+rVV10": {"on_each_member's_sign": {"agree": 5, "disagree": 0}, "on_each_pair's_order": {"agree": 4, "disagree": 0, "too_close_to_tell": 6}, "mean_difference": 0.066, "mean_absolute_difference_as_percent_of_the_mean_size": 10.2, "mean_absolute_difference_in_changes_between_members_as_percent_of_their_mean_size": 31.0}, "rev-vdW-DF2 against r²SCAN+rVV10": {"on_each_member's_sign": {"agree": 5, "disagree": 0}, "on_each_pair's_order": {"agree": 4, "disagree": 0, "too_close_to_tell": 6}, "mean_difference": 0.082, "mean_absolute_difference_as_percent_of_the_mean_size": 12.6, "mean_absolute_difference_in_changes_between_members_as_percent_of_their_mean_size": 51.7}, "RPBE against r²SCAN+rVV10": {"on_each_member's_sign": {"agree": 5, "disagree": 0}, "on_each_pair's_order": {"agree": 0, "disagree": 0, "too_close_to_tell": 10}, "mean_difference": 0.422, "mean_absolute_difference_as_percent_of_the_mean_size": 64.9, "mean_absolute_difference_in_changes_between_members_as_percent_of_their_mean_size": 131.0}}}, {"quantity": "the reaction energy, in eV", "methods_and_checks": ["Plane-wave PAW DFT on slabs in VASP 6.6.1, with no zero-point terms. A learned potential proposed the structures, r²SCAN+rVV10 converged them, and any other method is a single point on those. Where 17 saddles from the same search were set against experiments, mostly for small molecules on silicon and metals, r²SCAN+rVV10's energy from the gas was off by 0.38 eV on average (70% of their mean size), and too low in 16. Against seven measured activation energies of eliminations from silanes, halodisilanes and germanes in the gas, r²SCAN+rVV10 with zero-point terms was off by 0.18 eV on average (8%), and missed our mark on the changes between like reactions (0.28 eV off, or about 100% of their mean size). On those molecules ωB97M-V (7%) and CCSD(T) (5%) met our marks. The highest step of one atom's removal didn't predict the measured activation energies of eight whole etches of Si and SiO₂, and missed our mark. Three of those, all by halogens or their atoms, had a stage for which no path to a stable product was found, and the other five were off by 0.8 eV on average (about 80%). These checks, and any counts of repeated searches, are from calculations in our DFT code, another code. The quickest 26 of 28 steps that were searched afresh in both codes had the same sort of outcome, though in one a search found only a part of the path. Their r²SCAN+rVV10 barriers and other energies differed by a mean 0.018 eV (under 2%), and by at most 0.05 eV but for two reaction energies (0.13 and 0.28 eV), whose searches probably found different products. The other 2 weren't compared. RPBE has no dispersion term, so can put a state that dispersion binds, as it does a large adsorbed molecule, far too high. The methods' agreement is therefore also counted without it."], "members": [{"member": "Ge", "note": "Its own record lists a doubt. It's to the lowest product found. The path's own is -0.39 eV in r²SCAN+rVV10. The lowest product also has Ge85–N148 formed, which its energy includes. ", "r²SCAN+rVV10": -0.72, "HSE06-D3(BJ)": -0.54, "rev-vdW-DF2": -0.64, "RPBE": -0.44}, {"member": "Hf", "note": "Its own record lists a doubt.", "r²SCAN+rVV10": -1.01, "HSE06-D3(BJ)": -0.89, "rev-vdW-DF2": -0.92, "RPBE": -0.65}, {"member": "Sn", "note": "Its own record lists a doubt. It's to the lowest product found. The path's own is -0.44 eV in r²SCAN+rVV10. The lowest product also has Sn85–N148 formed, which its energy includes.", "r²SCAN+rVV10": -0.73, "HSE06-D3(BJ)": -0.57, "rev-vdW-DF2": -0.64, "RPBE": -0.41}, {"member": "Ti", "note": "Its own record lists a doubt. It's to the lowest product found, which is at another bond or site than the path. The path's own is -0.33 eV in r²SCAN+rVV10. The lowest product also has Ti85–N148 formed, which its energy includes.", "r²SCAN+rVV10": -1.22, "HSE06-D3(BJ)": -1.07, "rev-vdW-DF2": -1.14, "RPBE": -0.83}, {"member": "Zr", "note": "Its own record lists a doubt. It's to the lowest product found. The path's own is -0.70 eV in r²SCAN+rVV10. The lowest product also has Zr85–N148 formed, and Zr85–N100 and Zr85–N103 parted, which its energy includes.", "r²SCAN+rVV10": -0.95, "HSE06-D3(BJ)": -0.83, "rev-vdW-DF2": -0.88, "RPBE": -0.63}], "agreement": {"margin": 0.03, "all methods but RPBE": {"on_each_member's_sign": {"agree": 5, "disagree": 0}, "on_each_pair's_order": {"agree": 9, "disagree": 0, "too_close_to_tell": 1}}, "all methods": {"on_each_member's_sign": {"agree": 5, "disagree": 0}, "on_each_pair's_order": {"agree": 8, "disagree": 0, "too_close_to_tell": 2}}, "HSE06-D3(BJ) against r²SCAN+rVV10": {"on_each_member's_sign": {"agree": 5, "disagree": 0}, "on_each_pair's_order": {"agree": 9, "disagree": 0, "too_close_to_tell": 1}, "mean_difference": 0.146, "mean_absolute_difference_as_percent_of_the_mean_size": 15.8, "mean_absolute_difference_in_changes_between_members_as_percent_of_their_mean_size": 12.5}, "rev-vdW-DF2 against r²SCAN+rVV10": {"on_each_member's_sign": {"agree": 5, "disagree": 0}, "on_each_pair's_order": {"agree": 9, "disagree": 0, "too_close_to_tell": 1}, "mean_difference": 0.082, "mean_absolute_difference_as_percent_of_the_mean_size": 8.9, "mean_absolute_difference_in_changes_between_members_as_percent_of_their_mean_size": 3.9}, "RPBE against r²SCAN+rVV10": {"on_each_member's_sign": {"agree": 5, "disagree": 0}, "on_each_pair's_order": {"agree": 8, "disagree": 0, "too_close_to_tell": 2}, "mean_difference": 0.334, "mean_absolute_difference_as_percent_of_the_mean_size": 36.1, "mean_absolute_difference_in_changes_between_members_as_percent_of_their_mean_size": 20.3}}}]}